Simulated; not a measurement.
{"step": "RuF2* + H* → RuF* + HF*", "face": "CsCl-type RuSi(110)", "about": "Part of a network of reactions for the thermal atomic layer deposition of RuSi on itself. The slab was cut from the crystal at rev-vdW-DF2's lattice (a = 2.931 Å), and is 6.3 Å thick, with its lowest 50% of atoms held and Ru and Si outermost. In rev-vdW-DF2 it had the lowest surface energy of 8 endings of 5 low-index faces that aren't polar, each in its smallest cell, at chemical potentials midway between those of the film's equilibria with its two neighbouring solids. In rev-vdW-DF2's tests of this slab with Cl, CO and an adatom, a finer k-mesh than the energies' moved an energy of adsorption by up to 0.03 eV (1.5%), a wider cell (where the site was the same) by 0.02 eV (1.1%), and more held layers by 0.04 eV (2.2%), where the percentages are of those energies' mean size. The film is taken to be this form of the crystal, though it may grow in another, or be amorphous.", "method": "Plane-wave PAW DFT in our DFT code. rev-vdW-DF2 made the structures and vibrations, from starts that learned potentials proposed, and r²SCAN+rVV10, optB88-vdW and RPBE are single points on those structures. optB88-vdW is close kin to rev-vdW-DF2, so their agreement shows little, and RPBE has no dispersion, so it binds large fragments too weakly. A star marks what is adsorbed. Each fragment is alone in its cell on a clean face, where a film that grows is crowded and rough. Energies are electronic, with no zero-point energy unless they say so. The slab is Ru32Si32, with its lowest 32 atoms held, in a cell of 0.97 nm² by 22.5 Å, with a dipole correction. Its k-mesh is 2×2 shifted for structures and 3×3 for energies, which are extrapolated from a Gaussian smearing of 0.2 eV. Each energy had a search for lower electronic states. rev-vdW-DF2's also tested for a magnet, and the other methods have spin only where it found one. Wavenumbers are with the slab held still, so by the reduced mass the stretch of a bond to one of its atoms is too low, by up to about half where that atom is much the lighter. Reactants and products are each at their lowest found, and apart, from runs that aren't among those timed here. Atoms count as bonded within 1.22 times the sum of their covalent radii plus 0.1 Å, and hollows of different stacking aren't told apart.", "search": "The learned potential PET-MAD began 18 scans and 40 guesses with the bonds half made, and refined the lowest, which it also tried at 24 other places. Another learned potential climbed from 32 copies of the lowest tops. DFT tried 3 of the lowest paths, and a lower one may exist. Moves between sites and conformers are taken to be faster than the step. One calculator jumped between all these structures, which is the likely cause of any warning on its trajectory's energy.", "known_errors": ["Against 15 barriers of small molecules on Ru, Rh, Ir and NiAl, derived from measurements (three are those of functionals that match molecular beams, one of them RPBE), the mean absolute error was 0.41 eV (46% of the mean size) in rev-vdW-DF2, 0.50 (55%) in r²SCAN+rVV10, 0.35 (39%) in optB88-vdW and 0.16 (18%) in RPBE. On average rev-vdW-DF2 put the 7 from the gas 0.56 eV (77%) too low, the 5 splittings on the surface 0.29 eV (31%) too low and the 3 recombinations 0.28 eV (22%) too high. In rev-vdW-DF2, 29 differences between them of over 0.2 eV (0.87 on average) were 58% off, and 86% had the right sign. So rev-vdW-DF2 missed our pass mark (0.2 eV and 25%, with differences under 50% off and 85% right in sign). RPBE met it. Trends between faces are barely tested. No measured case had a halogen, a precursor or a large ligand, or was on Mo or a silicide.", "In all 26 whole reactions that were checked against tabulated enthalpies (of metal halides, carbonyls and RuO₄), all four methods put the way from the gaseous precursor to the film too far uphill, by a mean 1.6 to 1.9 eV a molecule (47% to 57% of the mean size). Their spread doesn't show this error, and how it's shared among the steps is unknown.", "A random 162 steps were searched again on PET-MAD alone, about three times as hard and from another seed. In rev-vdW-DF2 its top was over 0.1 eV lower (about 14% of a typical barrier) in 24, and that much higher in 11. Only 10 of the lower ones were converged saddles that lead to the products, and those were at most 0.5 eV lower.", "As a test of the program alone, VASP made r²SCAN+rVV10 single points on the same structures for 1099 steps of smaller fragments without spin. Its barriers differed from our DFT code's by a mean 0.004 eV (0.6% of their mean size), and by at most 0.03."], "outcome": "The top is a saddle that was converged on DFT's forces, with a negative curvature along its mode. DFT relaxations from its two sides gave the structures before and after it. Those could stop at 0.05 eV/Å, so either may be a shelf and no true minimum.", "top_above_the_reactants_eV": {"rev-vdW-DF2": 0.72, "r²SCAN+rVV10": 0.94, "optB88-vdW": 0.77, "RPBE": 0.57, "range": "0.37 eV, 49% of their mean size (0.22 eV without RPBE)"}, "reaction_energy_eV": {"rev-vdW-DF2": 0.06, "r²SCAN+rVV10": 0.28, "optB88-vdW": 0.1, "RPBE": -0.37, "range": "0.65 eV, 321% of their mean size (0.22 eV without RPBE)", "signs": "differ, but only by RPBE's"}, "rates": {"about": "By transition-state theory, at kT/h over the highest in free energy of the top and the two sides, with no tunnelling, diffusion or count of equivalent paths. Where two fragments meet, a constant is per site, and is to be multiplied by both coverages. The adsorbate's atoms vibrate harmonically on a rigid slab, with imaginary modes and those under 50 cm⁻¹ raised to that, which understates the entropy of what is loosely bound.", "°C": [200, 300, 400], "forward": {"rev-vdW-DF2_zero_point_change_to_the_top_eV": -0.07, "rev-vdW-DF2_prefactor_over_the_top_at_300_°C_per_s": "8.9e+12", "log10_rate_constant_per_s": {"rev-vdW-DF2": [6.0, 7.3, 8.1], "r²SCAN+rVV10": [3.6, 5.3, 6.5], "optB88-vdW": [5.4, 6.7, 7.7], "RPBE": [7.5, 8.5, 9.2], "range": [3.9, 3.2, 2.7], "range_without_RPBE": [2.4, 2.0, 1.6]}}, "backward": {"rev-vdW-DF2_zero_point_change_to_the_top_eV": -0.12, "rev-vdW-DF2_prefactor_over_the_top_at_300_°C_per_s": "6.0e+10", "log10_rate_constant_per_s": {"rev-vdW-DF2": [5.1, 6.0, 6.7], "r²SCAN+rVV10": [5.1, 6.0, 6.7], "optB88-vdW": [5.0, 5.9, 6.6], "RPBE": [2.0, 3.5, 4.6], "range": [3.1, 2.5, 2.1], "range_without_RPBE": [0.1, 0.1, 0.1]}}}, "in_rev-vdW-DF2": {"apart": {"RuF2*": "Ru to 2 Ru and 2 Si; F to 1 Ru (×2)", "H*": "H to 1 Ru", "RuF*": "Ru to 2 Ru and 2 Si", "HF*": "no bond to the slab"}, "along_the_path": {"before": {"eV_against_the_top_on_the_structures_mesh": -0.3, "parting_Ru1–F2_Å": 1.96, "forming_F2–H4_Å": 2.56, "bonded": "Ru to 2 Ru and 2 Si; H to 1 Ru"}, "top": {"eV_against_the_top_on_the_structures_mesh": 0.0, "parting_Ru1–F2_Å": 2.1, "forming_F2–H4_Å": 1.39, "bonded": "Ru to 2 Ru and 2 Si; H to 1 Ru"}, "after": {"eV_against_the_top_on_the_structures_mesh": -0.61, "parting_Ru1–F2_Å": 3.13, "forming_F2–H4_Å": 0.95, "bonded": "Ru to 2 Ru and 2 Si"}}, "at_the_top": {"bonds_to_the_slab_Å": {"Ru1–Si(s)": [2.28, 2.36], "Ru1–Ru(s)": [2.45, 2.84], "H4–Ru(s)": [1.82]}, "own_bonds_Å": {"Ru1–F2": 2.1, "Ru1–F3": 1.88}, "bader_charge_e": -0.8, "bader_charges_e": {"Ru1": 0.17, "F2": -0.61, "F3": -0.55, "H4": 0.19}, "work_function_eV": {"clean": 5.14, "with_it": 6.18}, "d_band_centre_of_the_bonded_atoms_when_clean_eV": -1.33, "largest_move_of_a_slab_atom_Å": 0.35, "wavenumbers_cm-1": "800i 75 83 111 161 177 217 311 428 591 604 802", "structure_Å": "Ru1 0.00 0.00 1.52; F2 -0.31 1.86 2.45; F3 0.03 -0.62 3.30; H4 -0.24 2.81 1.44; Si(s) 0.81 1.61 -0.02; Si(s) -1.27 -1.19 0.05; Ru(s) 1.60 -0.96 -0.07; Ru(s) -1.88 1.35 -0.13; Ru(s) -0.19 3.80 -0.09"}}, "run_times": ["a search for a fragment's poses with the learned potential PET-MAD (67 atoms): 267 s on 16 vCPUs (AMD EPYC).", "a search for a step's saddles with the learned potential PET-MAD (68 atoms): 1,145 s on 16 vCPUs (AMD EPYC).", "rev-vdW-DF2 search for a saddle and its ends in our DFT code, with the learned potential PET-MAD choosing the steps, 2 runs (68 atoms): 477 to 2,196 s each on 16 vCPUs (AMD EPYC, Intel Xeon).", "rev-vdW-DF2 relaxation of a slab in our DFT code (64 atoms): 22 s on 16 vCPUs (AMD EPYC).", "rev-vdW-DF2 single point on a slab in our DFT code, with a search for lower electronic states, 3 runs (64 to 68 atoms): 13 to 156 s each on 16 vCPUs (AMD EPYC).", "r²SCAN+rVV10 single point on a slab in our DFT code, with a search for lower electronic states, 2 runs (64 to 68 atoms): 57 to 230 s each on 16 vCPUs (AMD EPYC, Intel Xeon).", "optB88-vdW single point on a slab in our DFT code, with a search for lower electronic states, 2 runs (64 to 68 atoms): 25 to 46 s each on 16 vCPUs (AMD EPYC, Intel Xeon).", "RPBE single point on a slab in our DFT code, with a search for lower electronic states, 2 runs (64 to 68 atoms): 15 to 31 s each on 16 vCPUs (AMD EPYC).", "searches for saddles and their ends with a learned potential, and not DFT (68 atoms): 20 s on one shared H100.", "rev-vdW-DF2 force constants of an adsorbate by finite differences in our DFT code (68 atoms): 283 s on 16 vCPUs (Intel Xeon)."]}